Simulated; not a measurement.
{"formula": "Li3SmSb2", "space_group": "P-3m1", "property": "point defect", "of": {"defect": "interstitial H"}, "method": {"name": "r²SCAN supercell at one k-point, searched from several starting structures in PBEsol, corrected for its size, and set against HSE06's band edges", "program": "VASP 6.6.1, with our DFT code for the band edges and the permittivity, and pydefect 0.10.1 for the correction", "known_error": "Hydrogen's levels were 0.07 eV from measured ones on average in eight semiconductors; formation energies were 0.5 eV off for Schottky and Frenkel pairs, nearly all in halides, and a like calculation of neutral oxygen vacancies was 0.8 eV off; those tests had no host whose gap r²SCAN closes."}, "notes": ["Charges from +1 to −1 were calculated, in a supercell of 54 atoms whose images lie 10.7 Å apart. There, at one mean-value k-point, away from Γ, VASP relaxed nine defect structures with PBEsol, and then, with r²SCAN, the best at each charge that the defect held. A relaxation stops, often at its first step in the second functional, once it is predicted to gain under 4 meV more in the first or 8 meV in the second, and that gain is counted. One that runs out of steps may have up to 50 meV left. The size correction (after Kumagai and Oba) uses a static permittivity of 26 to 29 by axis, from our DFT code's perturbation theory with r²SCAN. That functional gives this crystal next to no gap, so the permittivity is a rough one, from a coarse k-mesh that avoids the points of high symmetry, and with the response to a field in HSE06.", "H₂ is taken as no richer than at 1000 K and 1 bar, and all else is at 0 K.", "The remaining notes are on the crystal's structure and ground state.", "Sm is calculated as trivalent, with its 4f electrons held in the core, so their moment and levels are left out. Its PAW file is pslibrary's, regenerated with an added f projector that was set by agreement with VASP.", "The ground state's values with spin–orbit coupling are our DFT code's without it, plus the changes that VASP finds in r²SCAN, since our DFT code can't add it with our PAW files that hold 4f electrons in the core."], "caution": "The crystal's structure or ground state is in some doubt; see the notes after the results.", "values": {"stable_charges": [0, -1], "transition_levels": [{"charges": "0/-1", "above_valence_band_eV": 0.0, "below_conduction_band_eV": 0.07, "kind": "shallow acceptor"}], "formation_energy_with_fermi_level_at_valence_band_top_eV": {"+1": 1.89, "0": 1.44, "-1": 1.44}, "formation_energy_with_fermi_level_in_mid_gap_eV": 1.4, "growth_for_these_energies": {"favours_the_defect": "most", "chemical_potentials_from_elements_at_0_K_eV": {"H": -0.71}, "in_equilibrium_with": ["H₂ gas at 1000 K and 1 bar"]}}, "structure": {"cell": {"a": 4.567, "c": 7.279}, "sites": [["Li", "1a", 0, 0, 0], ["Li", "2d", "1/3", "2/3", 0.1463], ["Sm", "1b", 0, 0, 0.5], ["Sb", "2d", "1/3", "2/3", 0.7526]], "relaxed_in": "r²SCAN", "starting_structure": "a calculated one from the Materials Project"}, "ground_state": {"method": "r²SCAN", "program": "our DFT code", "energy_above_hull_meV_per_atom": 0, "magnetic_order_without_4f_moments": "none"}, "notes_on_the_results": {"notes": ["Aligned by the mean electrostatic potential, HSE06's valence-band top lies 0.13 eV below r²SCAN's, and its conduction-band bottom 0.01 eV below r²SCAN's, whose bands overlap by 0.04 eV with the supercell's settings. Since its bands meet or nearly do, r²SCAN's edges needn't be the same states as HSE06's, so whatever rests on them is rough. Spin–orbit coupling is left out, and may narrow that gap by up to a few tenths of an eV. The 4f electrons of Sm are held in the core, so any band edge, level or trapping that they would bring is left out. Unless it is said below, a deep level stays put while those edges move, so its depth changes by that edge's shift.", "The level (0/−1) is shallow: no deeper state of its hole was found by a search that began in PBEsol, and a hydrogen-like model with a calculated band mass of 0.23 free-electron masses binds it by under 0.01 eV. No positive state was found to be stable in the gap (though the crossing (+1/−1) lies only 0.22 eV inside the valence band).", "At a charge of −1, it has 1 Li at 1.89 Å and 3 Sm at 2.41 to 2.44 Å.", "At a charge of +1 it or the atoms near it can rearrange, but the best such structure that was found misses being stable by 0.45 eV where it comes nearest: it has 1 Sb at 1.81 Å.", "The level (0/−1) lies so near the conduction-band bottom that the charge −1 may not be stable. Only its likeliest places were calculated, so a lower one may have been missed. With so narrow a gap in r²SCAN the bands are far from parabolic, so the band mass is rough, and so is a shallow level's depth. Only the nearest neighbours are listed, so longer bonds may be left out.", "The remaining notes are on the crystal's structure and ground state.", "The ground state's bands, in r²SCAN, touch or overlap only slightly, and that functional can close a real gap."]}, "run_times": {"this_property": ["Our DFT code, r²SCAN single point, 2 runs (6 atoms): 6 s (100 k-points) and 9 s (320 k-points) on 4 vCPUs (Intel Xeon).", "Our DFT code, HSE06 single point (6 atoms, 144 k-points): 17 s on 16 vCPUs (AMD EPYC).", "Our DFT code, r²SCAN single point with band energies (6 atoms, 196 k-points, bands at 4 k-points): 7 s on 4 vCPUs (Intel Xeon).", "Our DFT code, r²SCAN DFPT permittivity and Born charges with their ground state, stopped by an error (6 atoms, 75 k-points): 41 s on 16 vCPUs (Intel Xeon).", "Our DFT code, HSE06 DFPT permittivity and Born charges with their ground state (6 atoms, 75 k-points): 8.2 min on 16 vCPUs (AMD EPYC).", "Our DFT code, r²SCAN DFPT Γ-point phonons with their ground state (6 atoms, 75 k-points): 5.8 min on 4 vCPUs (Intel Xeon).", "pydefect, finite-size charge corrections, 9 runs: 2 s each on 4 vCPUs, summing to 18 s.", "Its runs, timed or not, include those on the perfect crystal, and any on an element, but not those behind its hull of competing phases."]}}